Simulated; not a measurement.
{"formula": "BaMoO3(SeO3)", "space_group": "P2_1/c", "property": "point defect", "of": {"defect": "Mo vacancy"}, "method": {"name": "r²SCAN supercell at one k-point, searched from several starting structures in PBEsol, corrected for its size, and set against HSE06's band edges", "program": "VASP 6.6.1, with our DFT code for the band edges and the permittivity, and pydefect 0.10.1 for the correction"}, "notes": ["Charges from +4 to −6 were calculated, in a supercell of 72 atoms whose images lie 10.0 Å apart. There, at one mean-value k-point, away from Γ, VASP relaxed 78 defect structures with PBEsol, and then, with r²SCAN, the best at each charge that the defect held. A relaxation stops, often at its first step in the second functional, once it is predicted to gain under 4 meV more in the first or 8 meV in the second, and that gain is counted. One that runs out of steps may have up to 50 meV left. The size correction (after Kumagai and Oba) uses a static permittivity of 10.4 to 14.5 by axis.", "Only the nearest neighbours are listed, so longer bonds may be left out.", "The remaining notes are on the crystal's structure and ground state.", "In a wide-gap oxide of Ti, V, Nb, Ta, Mo or W, the gap in r²SCAN is typically 0 to 15% below the measured edge of absorption, by our tests."], "caution": "Some of these results are doubtful; see the notes after them.", "values": {"stable_charges": null, "transition_levels": null, "formation_energy_with_fermi_level_at_valence_band_top_eV": null, "formation_energy_with_fermi_level_in_mid_gap_eV": null}, "structure": {"cell": {"a": 6.274, "b": 10.217, "c": 8.399, "beta": 95.21}, "sites": [["Ba", "4e", 0.2335, 0.1906, 0.0124], ["Mo", "4e", 0.2731, 0.5793, 0.2319], ["Se", "4e", 0.2084, 0.6025, 0.8243], ["O", "4e", 0.0611, 0.0173, 0.2254], ["O", "4e", 0.0834, 0.7388, 0.7409], ["O", "4e", 0.1058, 0.6137, 0.0043], ["O", "4e", 0.3114, 0.088, 0.6982], ["O", "4e", 0.3163, 0.5894, 0.4414], ["O", "4e", 0.4927, 0.153, 0.3258]], "relaxed_in": "r²SCAN", "starting_structure": "a calculated one from the Materials Project"}, "ground_state": {"method": "r²SCAN", "program": "our DFT code", "energy_above_hull_meV_per_atom": 0, "magnetic_order": "none"}, "notes_on_the_results": {"notes": ["The band edges are HSE06's, by our DFT code, 4.4 eV apart. Aligned by the mean electrostatic potential, HSE06's valence-band top lies 0.63 eV below r²SCAN's, and its conduction-band bottom 0.38 eV above r²SCAN's, whose gap is 3.41 eV with the supercell's settings. Unless it is said below, a deep level stays put while those edges move, so its depth changes by that edge's shift.", "The defect's levels aren't settled, since at a charge of +4, −5 and −6 the whole cell rearranged. Started from the same rearrangement, the perfect supercell gains nothing that matters in PBEsol, so the rearrangement is the defect's own, and reaches too far for this cell.", "The study goes on without counting those runs of the defect, so none of the numbers below is settled. That leaves no calculated state at a charge of −5 and −6, though one there may be stable. It may lie far lower, so any formation energy below may be far too high, and any charge beyond those that were calculated is a guess. As the Fermi level rises through the gap, the defect's charge goes from +4 to +3, then +2, then +1, then −1, then −4. (+4/+3) lies 0.08 eV above the valence-band top and 4.34 eV below the conduction-band bottom. (+3/+2) lies 0.58 eV above the valence-band top and 3.84 eV below the conduction-band bottom. (+2/+1) lies 1.20 eV above the valence-band top and 3.22 eV below the conduction-band bottom. (+1/−1) lies 1.77 eV above the valence-band top and 2.66 eV below the conduction-band bottom. It takes more than one electron at once (negative U), and there the charge 0 lies 0.22 eV higher. (−1/−4) lies 2.35 eV above the valence-band top and 2.07 eV below the conduction-band bottom. It takes more than one electron at once (negative U), and there the charge −2 lies 0.89 eV higher and −3 lies 0.93 eV higher.", "At a charge of −4, one O atom nearby moves 1.1 Å away from the site, and then has 1 Se at 1.65 Å, while 4 other O atoms move 0.6 to 1.0 Å. At a charge of −1, with one unpaired electron and 96% of the atoms' spin on two O, one O atom nearby moves 2.1 Å, into the empty site, and then has 1 O at 1.36 Å, while one other O atom moves 1.3 Å away from the site. At a charge of +1, with one unpaired electron and 96% of the atoms' spin on three O, one O atom nearby moves 3.2 Å, into the empty site, and then has 2 O at 1.34 to 1.38 Å. At a charge of +2, one O atom nearby moves 2.8 Å, into the empty site, and then has 2 O at 1.30 Å. At a charge of +3, with one unpaired electron and 85% of the atoms' spin on two O, one O atom nearby moves 1.6 Å, and then has 1 O at 1.21 Å, while 3 other O atoms move 0.9 to 1.3 Å.", "Formation energy, not settled: 5.57 eV with the Fermi level in mid-gap (2.39 eV at the valence-band top and −2.85 eV at the conduction-band bottom), under the conditions of growth that favour the defect most, with a chemical potential, counted from the element at 0 K, of −5.10 eV for Mo, in equilibrium with O₂ gas at 1000 K and 1 bar, solid BaMoO₄ from the Materials Project and solid BaSe₂O₅ from the Materials Project. Under the conditions that favour it least, it costs 0.19 eV more. Where the energy is below zero, the defect would form until it had moved the Fermi level.", "At a charge of +1 the defect can capture an electron from the conduction-band bottom, which frees 2.44 eV. Its luminescence isn't settled, since its levels aren't, so these numbers are only for information. The atoms then rearrange, by 19.5 amu^½ Å in mass-weighted distance, and give 1.94 eV to phonons, so the emission peaks at 0.50 eV. Of that relaxation, 0.27 eV is the correction for the cell's size, mostly for the ions' polarisation beyond it. The motion and its forces are only those within the cell. An atom moves by 1.5 Å or more, so that distance is too long if a like site lies nearer. By the forces that set off that motion, the phonons' mean energy is 30 meV, and so the Huang–Rhys factor is 64. That makes the band 0.57 eV wide at half its height in the cold, and 0.79 eV at 300 K. The two states' parabolas cross 0.03 eV up, which is the classical barrier to capture without light. Any error in HSE06's gap passes into these energies. This capture is at the level (+1/0), 1.98 eV above the valence-band top and 2.44 eV below the conduction-band bottom. That isn't among the levels above, since the state at a charge of 0 misses being stable by 0.22 eV where it comes nearest. In that state, one O atom nearby moves 1.7 Å, into the empty site, and then has 1 O at 1.32 Å, while one other O atom moves 1.3 Å.", "At a charge of +4, 0, −2, −3, −4, −5 and −6 at least one starting structure didn't settle, or rearranged the whole cell, and is left out. At a charge of −4 or above, the vacancy's holes can bond the anions around it in many ways. So further starting structures brought those anions together, or moved one towards the empty site. The most promising new structures, if any, were also relaxed in r²SCAN, and count where it finds them clearly lower. A still lower one isn't ruled out. That near the valence-band top, and at so high a charge, (+4/+3) may not lie in the gap at all, given the error of the correction for the cell's size.", "These further numbers aren't settled. States at a charge of +4, −5 and −6 aren't counted, since the whole cell rearranged. If they are counted, then by r²SCAN's own states, at +4, +3, +2, +1, 0, −1, −2, −3, −4, −5 and −6, (+4/+2) lies 0.83 eV above the valence-band top, (−4/−6) lies 0.38 eV below the conduction-band bottom and the uncounted state at a charge of −5 misses being stable by 0.51 eV."], "on_the_method": {"known_error": "This sort of defect wasn't checked systematically, but donors' levels deeper than 0.1 eV were 0.4 eV from measured ones on average, and anion vacancies' 0.6 eV; formation energies were 0.5 eV off for Schottky and Frenkel pairs, nearly all in halides, and a like calculation of neutral oxygen vacancies was 0.8 eV off."}}, "run_times": {"this_property": ["Our DFT code, r²SCAN single point (36 atoms, 24 k-points): 34 s on 4 vCPUs (AMD EPYC).", "Our DFT code, HSE06 single point with band energies (36 atoms, 12 k-points, bands at 2 k-points): 4.0 min on 16 vCPUs (AMD EPYC).", "Our DFT code, r²SCAN single point with band energies (36 atoms, 45 k-points, bands at 4 k-points): 14 s on 16 vCPUs (AMD EPYC).", "Our DFT code, r²SCAN DFPT Γ-point phonons, permittivity and Born charges with their ground state (36 atoms, 24 k-points, further k-points of its own for the field's response): 2.3 min on 16 vCPUs (AMD EPYC).", "pydefect, finite-size charge corrections, 88 runs: 2 to 4 s each on 4 vCPUs, summing to 3.7 min.", "Its runs, timed or not, include those on the perfect crystal, and any on an element, but not those behind its hull of competing phases."]}}